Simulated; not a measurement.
{"material": "amorphous Ho₀.₈Ta₀.₂O₁.₇ on Si", "family": "amorphous insulators on silicon, germanium and other cubic channels", "design": {"channel": "Si", "host": "Ho", "guest": "Ta", "share": 0.2, "nitrogen": 0}, "what": "one periodic stack of amorphous Ho₀.₈Ta₀.₂O₁.₇ and Si(001), with two interfaces", "formula": "Ho32Ta8O84Si88", "method": "A stack is periodic, with two abrupt interfaces on Si(001), and has no native oxide, interlayer, hydrogen or fixed charge. The insulator has just enough extra anions to take the electrons of the faces' cut bonds. The insulator was melted and quenched between the faces by the learned potential PET-MAD, with every mass set to 25 u, under restraints that keep the channel whole, its back bonds free of anions, the anions apart and the film unpolarised. Then r²SCAN relaxed it for up to about eight steps at one k-point, with the channel's inner planes held, and lined up the two sides by the potentials at their atoms. The insulator's edges are medians over 6 cells of the glass alone, which PET-MAD quenched and r²SCAN relaxed. They are from PBE0 with 1/ε∞ of exact exchange, in one snapshot of PET-MAD's zero-point and 300 K vibrations. The channel's edges are HSE06's at r²SCAN's lattice, with the valence edge raised as spin–orbit coupling raises r²SCAN's. The code is our DFT code, but for the channel's lattice and spin–orbit shift and the glass's ε∞, which are VASP's.", "check_against_measurements": {"summary": "This method failed its check, against internal photoemission from one group on 12 channels and photoemission from seven groups on silicon. Between channels, a change in the insulator's conduction edge over the channel's valence edge was 0.68 eV off (root mean square), where 0.5 was allowed and predicting no change gives 0.70. A change of insulator was 0.69 eV off for electrons, against 0.64, and 0.87 for holes, against 0.92. Without silica, both were about twice as far off as predicting no change. Against internal photoemission, the conduction edges of insulators other than silica lay 0.5 eV too low on silicon, on average, and 0.5 eV too high on germanium. Barriers for holes were 0.7 eV too high on average, and Al₂O₃'s and HfO₂'s on silicon 0.9 to 2.3 eV too high. Nine of the alloy channels weren't compared, SiGe among them. The channel's gap, which the barrier for electrons subtracts, is unchecked, as are the density, the permittivity and the bonds.", "properties": {}}, "known_limit": "Where our DFT code holds a lanthanide's 4f shell in the core, it uses pslibrary's PAW files with an added f projector. That projector was set by agreement with VASP, so a repeat in VASP isn't wholly independent.", "caveats": ["The potential feels no long-range field, and it sets where the ions near the interface end up, and so the interface's dipole. Melting eight pairs again in r²SCAN moved their mean barriers by up to 0.7 eV, and the standard errors leave that out.", "A stack has a gap if r²SCAN gives it over 0.3 eV at its one k-point. The others are averaged in, and the mean is unsound if they are the majority.", "The learned potential treated Ho as Y. DFT has Ho with its 4f shell in the core, so the edges leave out any 4f levels.", "By our own rule, a cell is partly crystallised if its cations' strongest Bragg peak is over half a perfect crystal's. Glassy ones have 0.15 to 0.4 of it, and some lie between.", "The hybrid's gaps of these glasses can miss those of real films by about 2 eV either way. Silica's is 9.9 eV against a measured 8.9 (Afanas'ev and Stesmans, 2000)."], "this_stack": {"electron_barrier_ev": 1.573, "hole_barrier_ev": 3.172, "r2scan_gap_at_one_k_point_ev": 1.176}, "mean_of_all_stacks": {"electron_barrier_ev": 1.633, "hole_barrier_ev": 3.113, "percent_with_a_gap": 90.0}, "partly_crystallised": false, "strongest_bragg_peak_of_the_cations": 0.284, "mean_atom_of_the_channel_faces": {"bonds_to_insulator_anions": 2.0, "bonds_to_insulator_cations": 0.0, "bonds_along_the_face": 0.0, "share_with_under_four_bonds": 0.0}, "largest_force_left_ev_angstrom": 0.065, "quench_ps": 13.8, "structure_from_learned_potential": {"lattice_angstrom": [[10.88, 0.0, 0.0], [0.0, 10.88, 0.0], [0.0, 0.0, 31.095]], "sites_fractional": [["Si", 0.0294, 0.0203, 0.4333], ["Si", 0.2287, 0.2344, 0.4311], ["Si", 0.0145, 0.5207, 0.4368], ["Si", 0.2296, 0.7304, 0.435], ["Si", 0.5237, 0.0128, 0.4461], ["Si", 0.7396, 0.222, 0.4468], ["Si", 0.5301, 0.5297, 0.4373], ["Si", 0.7275, 0.7487, 0.4426], ["Si", 0.1174, 0.3773, 0.3914], ["Si", 0.3872, 0.1256, 0.3975], ["Si", 0.1283, 0.8733, 0.3906], ["Si", 0.3804, 0.6264, 0.3938], ["Si", 0.6361, 0.3736, 0.3996], ["Si", 0.874, 0.1255, 0.3956], ["Si", 0.6189, 0.8767, 0.3954], ["Si", 0.8709, 0.6355, 0.397], ["Si", 0.9949, 0.249, 0.3494], ["Si", 0.2584, 0.0032, 0.3508], ["Si", 0.9969, 0.7503, 0.3497], ["Si", 0.2522, 0.5005, 0.3502], ["Si", 0.5064, 0.2542, 0.3526], ["Si", 0.7492, 0.9986, 0.3514], ["Si", 0.4988, 0.7535, 0.3497], ["Si", 0.7542, 0.5002, 0.3525], ["Si", 0.125, 0.125, 0.3061], ["Si", 0.375, 0.375, 0.3061], ["Si", 0.125, 0.625, 0.3061], ["Si", 0.375, 0.875, 0.3061], ["Si", 0.625, 0.125, 0.3061], ["Si", 0.875, 0.375, 0.3061], ["Si", 0.625, 0.625, 0.3061], ["Si", 0.875, 0.875, 0.3061], ["Si", 0.0, 0.0, 0.2624], ["Si", 0.25, 0.25, 0.2624], ["Si", 0.0, 0.5, 0.2624], ["Si", 0.25, 0.75, 0.2624], ["Si", 0.5, 0.0, 0.2624], ["Si", 0.75, 0.25, 0.2624], ["Si", 0.5, 0.5, 0.2624], ["Si", 0.75, 0.75, 0.2624], ["Si", 0.125, 0.375, 0.2187], ["Si", 0.375, 0.125, 0.2187], ["Si", 0.125, 0.875, 0.2187], ["Si", 0.375, 0.625, 0.2187], ["Si", 0.625, 0.375, 0.2187], ["Si", 0.875, 0.125, 0.2187], ["Si", 0.625, 0.875, 0.2187], ["Si", 0.875, 0.625, 0.2187], ["Si", 0.0, 0.25, 0.1749], ["Si", 0.25, 0.0, 0.1749], ["Si", 0.0, 0.75, 0.1749], ["Si", 0.25, 0.5, 0.1749], ["Si", 0.5, 0.25, 0.1749], ["Si", 0.75, 0.0, 0.1749], ["Si", 0.5, 0.75, 0.1749], ["Si", 0.75, 0.5, 0.1749], ["Si", 0.125, 0.125, 0.1312], ["Si", 0.375, 0.375, 0.1312], ["Si", 0.125, 0.625, 0.1312], ["Si", 0.375, 0.875, 0.1312], ["Si", 0.625, 0.125, 0.1312], ["Si", 0.875, 0.375, 0.1312], ["Si", 0.625, 0.625, 0.1312], ["Si", 0.875, 0.875, 0.1312], ["Si", 0.0013, 0.9976, 0.0879], ["Si", 0.2522, 0.253, 0.0851], ["Si", 0.0022, 0.4955, 0.0862], ["Si", 0.257, 0.7466, 0.0869], ["Si", 0.5012, 0.9975, 0.0859], ["Si", 0.7572, 0.2445, 0.0864], ["Si", 0.504, 0.4934, 0.0855], ["Si", 0.7463, 0.7535, 0.0878], ["Si", 0.125, 0.3714, 0.0377], ["Si", 0.3875, 0.133, 0.0422], ["Si", 0.1358, 0.8811, 0.0457], ["Si", 0.3817, 0.6209, 0.0408], ["Si", 0.6386, 0.3711, 0.0417], ["Si", 0.8775, 0.113, 0.0411], ["Si", 0.624, 0.8704, 0.0401], ["Si", 0.8725, 0.6281, 0.0467], ["Si", 0.0181, 0.2143, 0.996], ["Si", 0.2418, 0.0249, 0.0026], ["Si", 0.0144, 0.7442, 0.0077], ["Si", 0.2291, 0.531, 0.9965], ["Si", 0.5399, 0.2284, 0.9965], ["Si", 0.7361, 0.0052, 0.9945], ["Si", 0.5288, 0.7167, 0.9957], ["Si", 0.7453, 0.5172, 0.9986], ["Ho", 0.3361, 0.0435, 0.6368], ["O", 0.0258, 0.647, 0.7716], ["O", 0.2732, 0.1878, 0.8943], ["O", 0.4968, 0.5424, 0.6286], ["Ta", 0.5028, 0.9034, 0.5556], ["O", 0.4395, 0.347, 0.7002], ["O", 0.242, 0.229, 0.6372], ["O", 0.7476, 0.8977, 0.8568], ["O", 0.1858, 0.1476, 0.7409], ["O", 0.3053, 0.8369, 0.8808], ["O", 0.8176, 0.4716, 0.9551], ["Ho", 0.4876, 0.5374, 0.5417], ["O", 0.1022, 0.0017, 0.8991], ["O", 0.9817, 0.6638, 0.8801], ["Ho", 0.9388, 0.8675, 0.8973], ["O", 0.2455, 0.6152, 0.8351], ["Ho", 0.3206, 0.6567, 0.6249], ["O", 0.1439, 0.1161, 0.447], ["Ho", 0.8192, 0.0121, 0.5149], ["O", 0.4825, 0.7576, 0.948], ["O", 0.3349, 0.9474, 0.5669], ["O", 0.1151, 0.8562, 0.7459], ["O", 0.8342, 0.5329, 0.6565], ["Ho", 0.8204, 0.3052, 0.9043], ["O", 0.7097, 0.2065, 0.6684], ["Ho", 0.3246, 0.4362, 0.8082], ["O", 0.0286, 0.4773, 0.7034], ["O", 0.1195, 0.3991, 0.5578], ["O", 0.7848, 0.799, 0.6218], ["O", 0.6637, 0.3077, 0.852], ["Ho", 0.8623, 0.4215, 0.5418], ["O", 0.3952, 0.3455, 0.5588], ["Ho", 0.0873, 0.2157, 0.8664], ["O", 0.0144, 0.2202, 0.6807], ["Ta", 0.2784, 0.0072, 0.898], ["Ho", 0.691, 0.6137, 0.6176], ["O", 0.4715, 0.9582, 0.4916], ["O", 0.1163, 0.7012, 0.6447], ["O", 0.5113, 0.9199, 0.6178], ["Ho", 0.225, 0.8139, 0.8181], ["O", 0.7693, 0.8333, 0.4822], ["O", 0.7036, 0.4317, 0.7281], ["O", 0.2846, 0.504, 0.7426], ["Ho", 0.0035, 0.5571, 0.9348], ["O", 0.881, 0.9771, 0.6643], ["O", 0.1845, 0.1462, 0.5499], ["Ho", 0.5553, 0.1893, 0.7125], ["O", 0.9833, 0.4032, 0.8862], ["O", 0.97, 0.7677, 0.9586], ["O", 0.3024, 0.9751, 0.958], ["Ho", 0.3718, 0.6286, 0.8943], ["O", 0.4137, 0.4458, 0.8713], ["Ho", 0.5891, 0.8947, 0.9073], ["O", 0.6381, 0.1176, 0.9824], ["O", 0.507, 0.2911, 0.9513], ["Ho", 0.668, 0.0611, 0.6241], ["O", 0.8062, 0.24, 0.4935], ["Ta", 0.77, 0.8434, 0.6802], ["Ta", 0.6422, 0.7843, 0.81], ["Ho", 0.8477, 0.3338, 0.675], ["O", 0.9237, 0.0315, 0.5749], ["O", 0.463, 0.4751, 0.4785], ["O", 0.6361, 0.614, 0.9848], ["O", 0.9019, 0.7688, 0.7116], ["Ho", 0.4877, 0.8541, 0.7234], ["O", 0.2929, 0.5991, 0.5587], ["Ho", 0.0375, 0.0349, 0.7068], ["O", 0.361, 0.8998, 0.7765], ["O", 0.4009, 0.0451, 0.712], ["O", 0.8007, 0.7307, 0.7884], ["O", 0.9581, 0.2369, 0.9495], ["Ho", 0.188, 0.9507, 0.5169], ["O", 0.4668, 0.0411, 0.8895], ["Ho", 0.9988, 0.8566, 0.6112], ["O", 0.2412, 0.534, 0.9439], ["Ta", 0.6839, 0.3741, 0.7932], ["O", 0.1291, 0.6193, 0.4492], ["O", 0.9559, 0.5894, 0.5693], ["O", 0.8973, 0.9842, 0.7624], ["O", 0.1339, 0.1208, 0.9887], ["O", 0.7647, 0.9432, 0.9473], ["O", 0.5474, 0.6989, 0.7695], ["Ho", 0.0245, 0.5217, 0.8291], ["O", 0.6851, 0.4955, 0.5604], ["Ho", 0.8474, 0.5757, 0.7313], ["O", 0.2573, 0.3055, 0.4769], ["O", 0.6452, 0.9621, 0.6915], ["Ho", 0.4654, 0.2581, 0.8861], ["O", 0.2401, 0.4827, 0.6502], ["O", 0.641, 0.1068, 0.4579], ["O", 0.9722, 0.485, 0.4849], ["Ho", 0.1171, 0.6316, 0.5269], ["O", 0.6468, 0.0068, 0.5545], ["Ta", 0.2424, 0.3021, 0.5367], ["O", 0.5304, 0.4481, 0.7861], ["O", 0.8897, 0.1605, 0.8584], ["Ho", 0.1652, 0.649, 0.7147], ["Ho", 0.4088, 0.3498, 0.6311], ["O", 0.9972, 0.9737, 0.4815], ["O", 0.618, 0.9355, 0.784], ["Ho", 0.0346, 0.515, 0.6271], ["Ho", 0.0478, 0.1704, 0.609], ["O", 0.4952, 0.1654, 0.6348], ["O", 0.1429, 0.3548, 0.8186], ["O", 0.4144, 0.2022, 0.79], ["O", 0.9192, 0.3319, 0.6058], ["O", 0.253, 0.7876, 0.4821], ["Ta", 0.9605, 0.8212, 0.7749], ["O", 0.0203, 0.8574, 0.8292], ["O", 0.2295, 0.0386, 0.8264], ["O", 0.6573, 0.7049, 0.6911], ["O", 0.6307, 0.6347, 0.4549], ["O", 0.0934, 0.8166, 0.5524], ["Ho", 0.1889, 0.3368, 0.7023], ["Ho", 0.4919, 0.5381, 0.7194], ["O", 0.5342, 0.7364, 0.5564], ["O", 0.5502, 0.7427, 0.8601], ["O", 0.8329, 0.4652, 0.7996], ["O", 0.3658, 0.7118, 0.6945], ["Ta", 0.3139, 0.0751, 0.7732], ["Ho", 0.7743, 0.066, 0.8121], ["O", 0.6953, 0.2125, 0.7697], ["O", 0.1076, 0.6244, 0.9992], ["O", 0.1283, 0.9937, 0.6427]]}, "structure_after_r2scan": {"lattice_angstrom": [[10.88, 0.0, 0.0], [0.0, 10.88, 0.0], [0.0, 0.0, 31.095]], "sites_fractional": [["Si", 0.0243, 0.0202, 0.4333], ["Si", 0.2251, 0.2323, 0.4314], ["Si", 0.0113, 0.523, 0.4377], ["Si", 0.224, 0.7337, 0.4365], ["Si", 0.5256, 0.0112, 0.4449], ["Si", 0.7386, 0.222, 0.4467], ["Si", 0.5269, 0.5308, 0.4384], ["Si", 0.7255, 0.7485, 0.4418], ["Si", 0.116, 0.3785, 0.3925], ["Si", 0.3855, 0.1256, 0.3982], ["Si", 0.1242, 0.8732, 0.3909], ["Si", 0.3771, 0.6291, 0.3955], ["Si", 0.6326, 0.3742, 0.4005], ["Si", 0.8723, 0.1275, 0.3953], ["Si", 0.6191, 0.8766, 0.3944], ["Si", 0.8703, 0.6362, 0.3971], ["Si", 0.9956, 0.2499, 0.3494], ["Si", 0.257, 0.002, 0.3511], ["Si", 0.9962, 0.7492, 0.3493], ["Si", 0.2518, 0.5014, 0.3508], ["Si", 0.5055, 0.2535, 0.3526], ["Si", 0.7492, 0.9991, 0.3508], ["Si", 0.4973, 0.7521, 0.3497], ["Si", 0.753, 0.4995, 0.3527], ["Si", 0.125, 0.125, 0.3061], ["Si", 0.375, 0.375, 0.3061], ["Si", 0.125, 0.625, 0.3061], ["Si", 0.375, 0.875, 0.3061], ["Si", 0.625, 0.125, 0.3061], ["Si", 0.875, 0.375, 0.3061], ["Si", 0.625, 0.625, 0.3061], ["Si", 0.875, 0.875, 0.3061], ["Si", 0.0, 0.0, 0.2624], ["Si", 0.25, 0.25, 0.2624], ["Si", 0.0, 0.5, 0.2624], ["Si", 0.25, 0.75, 0.2624], ["Si", 0.5, 0.0, 0.2624], ["Si", 0.75, 0.25, 0.2624], ["Si", 0.5, 0.5, 0.2624], ["Si", 0.75, 0.75, 0.2624], ["Si", 0.125, 0.375, 0.2187], ["Si", 0.375, 0.125, 0.2187], ["Si", 0.125, 0.875, 0.2187], ["Si", 0.375, 0.625, 0.2187], ["Si", 0.625, 0.375, 0.2187], ["Si", 0.875, 0.125, 0.2187], ["Si", 0.625, 0.875, 0.2187], ["Si", 0.875, 0.625, 0.2187], ["Si", 0.0, 0.25, 0.1749], ["Si", 0.25, 0.0, 0.1749], ["Si", 0.0, 0.75, 0.1749], ["Si", 0.25, 0.5, 0.1749], ["Si", 0.5, 0.25, 0.1749], ["Si", 0.75, 0.0, 0.1749], ["Si", 0.5, 0.75, 0.1749], ["Si", 0.75, 0.5, 0.1749], ["Si", 0.125, 0.125, 0.1312], ["Si", 0.375, 0.375, 0.1312], ["Si", 0.125, 0.625, 0.1312], ["Si", 0.375, 0.875, 0.1312], ["Si", 0.625, 0.125, 0.1312], ["Si", 0.875, 0.375, 0.1312], ["Si", 0.625, 0.625, 0.1312], ["Si", 0.875, 0.875, 0.1312], ["Si", 0.0005, 0.9978, 0.0873], ["Si", 0.2512, 0.2532, 0.0846], ["Si", 0.0018, 0.496, 0.0862], ["Si", 0.2528, 0.7499, 0.0874], ["Si", 0.4998, 0.9992, 0.086], ["Si", 0.7556, 0.2442, 0.0868], ["Si", 0.498, 0.4977, 0.0869], ["Si", 0.7463, 0.7533, 0.0874], ["Si", 0.123, 0.3738, 0.0373], ["Si", 0.3842, 0.1309, 0.0408], ["Si", 0.132, 0.879, 0.0438], ["Si", 0.3732, 0.6242, 0.0422], ["Si", 0.6284, 0.3705, 0.0451], ["Si", 0.8749, 0.1132, 0.0406], ["Si", 0.6209, 0.8718, 0.0405], ["Si", 0.8716, 0.6254, 0.046], ["Si", 0.0152, 0.2172, 0.9962], ["Si", 0.2369, 0.0248, 0.0008], ["Si", 0.0115, 0.7404, 0.0053], ["Si", 0.2269, 0.532, 0.9963], ["Si", 0.5385, 0.2307, 0.997], ["Si", 0.732, 0.0051, 0.9946], ["Si", 0.52, 0.7205, 0.9976], ["Si", 0.7289, 0.5142, 0.0025], ["Ho", 0.3221, 0.027, 0.6352], ["O", 0.0069, 0.629, 0.7723], ["O", 0.2584, 0.1885, 0.8908], ["O", 0.4798, 0.5265, 0.626], ["Ta", 0.4922, 0.8967, 0.5532], ["O", 0.4173, 0.3269, 0.7008], ["O", 0.2263, 0.2135, 0.638], ["O", 0.7353, 0.8931, 0.8573], ["O", 0.1739, 0.13, 0.7403], ["O", 0.2952, 0.8325, 0.8818], ["O", 0.7867, 0.4589, 0.9576], ["Ho", 0.4758, 0.5303, 0.5447], ["O", 0.0886, 0.0041, 0.8972], ["O", 0.9407, 0.6591, 0.8817], ["Ho", 0.9219, 0.8669, 0.8969], ["O", 0.2367, 0.6145, 0.8386], ["Ho", 0.3031, 0.636, 0.6279], ["O", 0.1383, 0.1157, 0.4473], ["Ho", 0.8079, 0.0066, 0.5143], ["O", 0.4779, 0.7599, 0.9492], ["O", 0.3274, 0.9546, 0.5635], ["O", 0.0993, 0.8386, 0.746], ["O", 0.8161, 0.5162, 0.6582], ["Ho", 0.7858, 0.2913, 0.9093], ["O", 0.6932, 0.1942, 0.6699], ["Ho", 0.2887, 0.4382, 0.8148], ["O", 0.0105, 0.4601, 0.7039], ["O", 0.1084, 0.4055, 0.554], ["O", 0.7747, 0.7806, 0.6226], ["O", 0.6441, 0.2987, 0.8537], ["Ho", 0.8536, 0.4175, 0.5415], ["O", 0.3782, 0.3391, 0.5603], ["Ho", 0.0566, 0.2216, 0.8796], ["O", 0.9991, 0.2029, 0.6814], ["Ta", 0.2666, 0.0068, 0.8942], ["Ho", 0.6755, 0.5996, 0.6193], ["O", 0.4792, 0.9502, 0.4901], ["O", 0.1008, 0.6845, 0.6476], ["O", 0.4934, 0.908, 0.6171], ["Ho", 0.2148, 0.8044, 0.8197], ["O", 0.7645, 0.832, 0.4824], ["O", 0.6723, 0.4259, 0.7305], ["O", 0.2609, 0.4805, 0.7454], ["Ho", 0.9549, 0.5564, 0.9371], ["O", 0.8685, 0.9622, 0.6647], ["O", 0.1611, 0.1456, 0.5508], ["Ho", 0.5334, 0.1673, 0.7129], ["O", 0.9352, 0.4041, 0.8896], ["O", 0.9521, 0.7713, 0.9586], ["O", 0.2916, 0.978, 0.9551], ["Ho", 0.3695, 0.6281, 0.8961], ["O", 0.4012, 0.4433, 0.872], ["Ho", 0.5769, 0.8942, 0.9074], ["O", 0.6429, 0.1255, 0.9833], ["O", 0.5152, 0.292, 0.9503], ["Ho", 0.646, 0.0467, 0.626], ["O", 0.802, 0.2421, 0.4942], ["Ta", 0.7563, 0.8297, 0.6804], ["Ta", 0.6295, 0.7721, 0.8108], ["Ho", 0.8353, 0.3171, 0.6734], ["O", 0.9201, 0.0138, 0.5738], ["O", 0.4606, 0.4788, 0.4805], ["O", 0.6263, 0.6159, 0.9881], ["O", 0.8818, 0.7538, 0.714], ["Ho", 0.4768, 0.8265, 0.7216], ["O", 0.2824, 0.595, 0.5607], ["Ho", 0.0244, 0.018, 0.7069], ["O", 0.346, 0.8691, 0.7725], ["O", 0.3829, 0.0137, 0.7072], ["O", 0.789, 0.7167, 0.7917], ["O", 0.9588, 0.2394, 0.9482], ["Ho", 0.1655, 0.9464, 0.5198], ["O", 0.4565, 0.0418, 0.8891], ["Ho", 0.9831, 0.8405, 0.6112], ["O", 0.2721, 0.5271, 0.9471], ["Ta", 0.6583, 0.36, 0.7933], ["O", 0.1266, 0.6197, 0.4519], ["O", 0.9441, 0.5832, 0.5717], ["O", 0.8857, 0.9714, 0.7649], ["O", 0.1309, 0.1244, 0.9881], ["O", 0.7535, 0.9456, 0.9464], ["O", 0.5368, 0.6806, 0.7713], ["Ho", 0.9792, 0.5141, 0.8321], ["O", 0.6765, 0.4873, 0.5619], ["Ho", 0.8263, 0.5614, 0.7318], ["O", 0.2546, 0.3018, 0.4775], ["O", 0.6298, 0.9477, 0.6912], ["Ho", 0.4512, 0.2585, 0.888], ["O", 0.2229, 0.4645, 0.651], ["O", 0.6437, 0.1034, 0.4587], ["O", 0.9619, 0.4897, 0.4855], ["Ho", 0.1072, 0.6211, 0.5288], ["O", 0.6397, 0.9962, 0.5568], ["Ta", 0.2272, 0.2979, 0.5366], ["O", 0.4974, 0.4218, 0.7887], ["O", 0.867, 0.1519, 0.8632], ["Ho", 0.1467, 0.6283, 0.717], ["Ho", 0.3916, 0.3343, 0.6318], ["O", 0.987, 0.9748, 0.4815], ["O", 0.6064, 0.9209, 0.7836], ["Ho", 0.0171, 0.5037, 0.6288], ["Ho", 0.0339, 0.1519, 0.61], ["O", 0.4788, 0.1523, 0.6365], ["O", 0.1109, 0.3598, 0.8296], ["O", 0.4246, 0.1575, 0.779], ["O", 0.9118, 0.3205, 0.6062], ["O", 0.2444, 0.7976, 0.4829], ["Ta", 0.9477, 0.8067, 0.7765], ["O", 0.0122, 0.8406, 0.8306], ["O", 0.2385, 0.0171, 0.8254], ["O", 0.641, 0.6939, 0.691], ["O", 0.63, 0.6346, 0.4543], ["O", 0.0855, 0.8042, 0.5548], ["Ho", 0.1735, 0.3187, 0.7023], ["Ho", 0.4667, 0.5118, 0.7249], ["O", 0.5213, 0.7296, 0.5547], ["O", 0.5401, 0.7375, 0.8622], ["O", 0.8074, 0.4537, 0.7991], ["O", 0.3515, 0.6823, 0.6971], ["Ta", 0.3053, 0.0453, 0.7684], ["Ho", 0.7603, 0.0562, 0.813], ["O", 0.6815, 0.2009, 0.7702], ["O", 0.1005, 0.6211, 0.9896], ["O", 0.114, 0.9774, 0.643]]}, "definitions": "The barrier for holes is the channel's valence edge less the insulator's, and that for electrons is the insulator's conduction edge less the channel's. By our own rule, the glass's valence edge passes over one filled level for every 20 anions, which in oxides usually puts it 0.2 to 0.7 eV under the highest, and with nitrogen can put it further. Its conduction edge passes over up to as many empty levels that are spread over fewer than ten atoms.", "run_times": ["r²SCAN and HSE06 on the channel's crystal in our DFT code (8 atoms): 26 s on 16 vCPUs (Intel Xeon).", "melt, quench and vibrations of the glass with PET-MAD, 6 runs (97 atoms): 1,754 to 2,064 s each on 4 vCPUs (AMD EPYC).", "r²SCAN relaxation of the glass in our DFT code, 6 runs (97 atoms): 87 to 272 s each on 16 vCPUs (AMD EPYC).", "levels of the glass in our DFT code, once with HSE06 and twice with dielectric-dependent PBE0, 6 runs (97 atoms): 202 to 281 s each on 16 vCPUs (AMD EPYC).", "melt and quench of the insulator on the channel with PET-MAD, 10 runs (212 atoms): 941 to 1,271 s each on 16 vCPUs (AMD EPYC).", "r²SCAN relaxation of the stack in our DFT code, 10 runs (212 atoms): 132 to 377 s each on 16 vCPUs (AMD EPYC, Intel Xeon)."]}